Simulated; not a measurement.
{"formula": "Hg(NH2)Cl", "space_group": "Pmma", "property": "relaxed structure and formation energy", "method": {"name": "r²SCAN+rVV10", "program": "dft", "known_error": "On layered crystals in our tests, it missed measured formation enthalpies by 0.08 eV per atom and volumes by 1.9% on average. Its competing phases and elements may have used any of our builds. Put on one zero, their energies agreed within 0.13 meV per atom in nine of ten, but about one magnetic run in fifty ended in another state."}, "notes": ["A learned potential took the relaxation's first steps, and DFT finished it. No distortion of lower symmetry was looked for, except any that an order of spins or orbitals brings, so the crystal may be unstable against one.", "The values with spin–orbit coupling rest on a further run, with no atom moved. All the others leave it out.", "The hull is built from a list of measured and predicted phases of these elements, in the same method. Most of those were relaxed by a learned potential and then loosely by DFT, which in a few left the potential's cell as it was.", "The formation energy leaves out zero-point energy, which matters with so much hydrogen, and in our tests those of compounds rich in N–H bonds lay 0.06 to 0.19 eV per atom below their measured enthalpies.", "Our list of phases has no other structure of this formula, so none was compared.", "The gap in r²SCAN+rVV10 is typically 20 to 30% too narrow, by our tests."], "values": {"formation_energy_eV_per_atom": -0.452, "energy_above_hull_meV_per_atom": 124, "cohesive_energy_eV_per_atom": 2.76, "band_gap_eV": 2.94, "gap_is_direct": false, "least_direct_gap_eV": 3.05, "density_g_per_cm3": 5.6, "volume_Å3_per_atom": 14.94, "magnetic_order": "none", "formation_energy_with_spin_orbit_eV_per_atom": -0.452, "band_gap_with_spin_orbit_eV": 2.92, "least_direct_gap_with_spin_orbit_eV": 3.04, "dimensions_of_bonding": 2, "is_polar": false, "nearest_neighbours_Å": {"N–H": 1.03, "Hg–N": 2.08, "H–Cl": 2.29}, "neighbours": {"Hg": "2 N at 2.08 Å (180° apart) and 4 Cl at 3.10 Å", "N": "2 H at 1.03 Å (106° apart) and 2 Hg at 2.08 Å (Hg–N–Hg 108°)", "H": "1 N at 1.03 Å, facing 1 Cl at 2.29 Å (N–H···Cl 164°)", "Cl": "2 H at 2.29 Å (bonded to other atoms) and 4 Hg at 3.10 Å"}, "shortest_distances_of_other_pairs_Å": {"Hg–Hg": 3.37}, "lowest_mixture_of_other_formulas": [{"formula": "NH4Cl", "space_group": "P-43m", "share_of_atoms": 0.6, "formation_energy_eV_per_atom": -0.706, "structure_is_from": "the Materials Project"}, {"formula": "HgCl", "space_group": "I4/mmm", "share_of_atoms": 0.2, "formation_energy_eV_per_atom": -0.738, "structure_is_from": "the Materials Project"}, {"formula": "N2", "space_group": "P4_2/mnm", "share_of_atoms": 0.1, "formation_energy_eV_per_atom": -0.047, "structure_is_from": "the Materials Project"}, {"formula": "Hg", "share_of_atoms": 0.1}], "energy_above_that_mixture_meV_per_atom": 124}, "measured": ["Measured on HgNH2Cl (Pmm2): density 5.56 g/cm³ (X-ray density, X-ray powder diffraction).", "Measured on HgNH2Cl (phase not stated): density 5.38 g/cm³ (298 K).", "Measured on HgNH2Cl (Pmm2): density 5.7 g/cm³ (powder, direct density measurement)."], "structure": {"cell": {"a": 6.742, "b": 4.363, "c": 5.079}, "sites": [["Hg", "2a", 0, 0, 0], ["N", "2e", 0.25, 0, 0.2395], ["H", "4k", 0.25, 0.1875, 0.3613], ["Cl", "2f", 0.25, 0.5, 0.7226]], "relaxed_in": "r²SCAN+rVV10", "before_relaxation": {"source": "a calculated one from the Materials Project", "space_group": "Pmma", "cell": {"a": 6.811, "b": 4.491, "c": 5.104}, "sites": [["Hg", "2a", 0, 0, 0], ["N", "2e", 0.25, 0, 0.2477], ["H", "4k", 0.25, 0.1838, 0.3692], ["Cl", "2f", 0.25, 0.5, 0.7239]]}}, "notes_on_the_results": {"notes": ["Through its 2 N and 4 Cl, Hg shares faces with 2 Hg, edges with 2 Hg, and corners with 4 Hg (Hg–Cl–Hg 126°).", "The strongest bonds, judged by their lengths, form layers, and the shortest contact between those is H–Cl at 2.29 Å. Between atoms other than H it is N–Cl at 3.28 Å.", "The formation energy is relative to solid Hg, N₂ molecules, H₂ molecules and Cl₂ molecules.", "The relaxed crystal is itself among the listed phases, one from the Materials Project, and the Materials Project or the COD lists a sample in its space group.", "No moments survive from a start with parallel spins.", "The band gap is indirect, from the zone-boundary point k = (0, 0.5, 0.5) to Γ. The least direct gap lies at Γ. Here k is in the reciprocal axes of the conventional cell."]}, "run_times": {"relaxation_and_ground_state": ["r²SCAN+rVV10 single point, 2 runs (10 atoms): 7 s (54 k-points) and 14 s (72 k-points, spin-polarised) on 4 vCPUs (AMD EPYC).", "r²SCAN+rVV10 relaxation (10 atoms, 72 k-points, 10 steps): 20 s on 4 vCPUs (AMD EPYC).", "r²SCAN+rVV10 relaxation (10 atoms, 240 k-points, 2 steps): 7 s on 16 vCPUs (AMD EPYC).", "r²SCAN+rVV10 single point with band energies (10 atoms, 72 k-points, bands at 103 k-points): 6 s on 16 vCPUs (AMD EPYC).", "r²SCAN+rVV10 single point with band energies (10 atoms, 72 k-points, bands at 16 k-points): 7 s on 4 vCPUs (AMD EPYC).", "r²SCAN+rVV10+SOC single point with band energies (10 atoms, 54 k-points, bands at 13 k-points): 5 s on 16 vCPUs (AMD EPYC).", "Together these used 8.0 vCPU-minutes."]}}